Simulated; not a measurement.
{"formula": "Gd2Si2O7", "space_group": "P2_1/c", "property": "Mössbauer parameters", "of": {"nucleus": "155Gd"}, "method": {"name": "r²SCAN", "program": "dft", "known_error": "In our tests its isomer shifts missed 17 measured ones by 0.02 mm/s on average, of a range of 0.7."}, "notes": ["The parameters are for atoms at rest. Velocities are for the γ ray of 86.5 keV. The coupling is eQVzz, for the ground level's tabulated quadrupole moment Q of +1270 mb (Stone, IAEA, INDC(NDS)-0833, 2021).", "The isomer shift is against a source in SmPd₃, from the density at the nucleus by a straight line that is fitted to the measured shifts of 17 sites. Thirteen of those sites are in closely related silicides, and none is in an oxide. In our tests on three metals, Vzz was 0.4 to 1.6 times the measured one.", "Spin–orbit coupling is left out, which can move the gradients at and beside Gd. In our tests it moved some heavy elements' by next to nothing, and Bi's in Bi₂Se₃ by over half.", "The gradients are those of the magnetic state, whose order, uneven filling of the orbitals or slight distortion can give a site a gradient or an asymmetry that the structure's symmetry forbids.", "The remaining notes are on the crystal's structure and ground state.", "A crystal with this formula and space group has been made, but this one began from another, predicted structure, and needn't have the same arrangement of atoms.", "The gap in r²SCAN is typically 20 to 30% too narrow, by our tests.", "r²SCAN can choose the wrong magnetic order, or give one to a crystal that really has none."], "caution": "The crystal's structure or ground state is in some doubt; see the notes after the results.", "structure": {"cell": {"a": 4.71, "b": 11.03, "c": 5.668, "beta": 95.92}, "sites": [["Gd", "4e", 0.3861, 0.1499, 0.5933], ["Si", "4e", 0.1397, 0.6111, 0.3587], ["O", "2a", 0, 0, 0], ["O", "4e", 0.1177, 0.1999, 0.2468], ["O", "4e", 0.2922, 0.5526, 0.1379], ["O", "4e", 0.3741, 0.6815, 0.5389]], "relaxed_in": "r²SCAN", "starting_structure": "a calculated one from the Open Quantum Materials Database"}, "values": {"sites": {"Gd": {"isomer_shift_mm_per_s": 0.52, "quadrupole_coupling_mm_per_s": 8.93, "Vzz_1e21_V_per_m2": 20.3, "asymmetry": 0.45, "Vzz_axis": "at 75° to its shortest bond (to O)"}}}, "ground_state": {"method": "r²SCAN", "program": "dft", "energy_above_hull_meV_per_atom": 9, "magnetic_order": "antiferromagnetic"}, "notes_on_the_results": {"notes": ["No hyperfine field is given, since in our tests at Eu and Gd its contact part was 3 to 8 times the whole measured field.", "The remaining notes are on the crystal's structure and ground state.", "The crystal lies 9 meV per atom above another structure of this formula, a measured one (COD 8103805) in space group P-1."]}, "run_times": {"this_property": ["r²SCAN single point with electric field gradients (22 atoms, 144 k-points, spin-polarised): 1.9 min on 16 vCPUs (AMD EPYC)."]}}